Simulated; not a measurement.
{"formula": "Ce4MgRu", "space_group": "F-43m", "property": "a calculation that gave no result", "of": {"calculation": "relaxation and ground state"}, "method": {"name": "r²SCAN", "program": "dft"}, "structure": {"cell": {"a": 13.796}, "sites": [["Ce", "16e", 0.0952, 0.0952, 0.0952], ["Ce", "24f", 0.3096, 0, 0], ["Ce", "24g", 0.5612, 0.25, 0.25], ["Mg", "16e", 0.3292, 0.3292, 0.3292], ["Ru", "16e", 0.8869, 0.8869, 0.8869]], "relaxed_in": null, "starting_structure": "a calculated one from the Materials Project"}, "notes_on_the_results": {"notes": ["It was stopped before it finished."]}, "run_times": {"relaxation_and_ground_state": ["r²SCAN single point (24 atoms, 16 k-points, spin-polarised): 13 min on 4 vCPUs (AMD EPYC).", "r²SCAN single point, 52 runs (24 atoms, spin-polarised): from 5.4 min to 76 min (both of those: 4×4×4 k-mesh, light settings) on 16 vCPUs (AMD EPYC), summing to 28 h.", "r²SCAN single point, 8 runs (spin-polarised, light settings): from 16 min (24 atoms, 4×4×4 k-mesh) to 4.1 h (48 atoms, 32 k-points) on 32 vCPUs, summing to 11 h.", "r²SCAN relaxation, with its SCF unconverged, 4 runs (spin-polarised): from 5.5 min (24 atoms, 4×4×4 k-mesh) to 35 min (48 atoms, 32 k-points) on 16 vCPUs (AMD EPYC), summing to 59 min.", "r²SCAN relaxation, 3 runs (24 atoms, 4×4×4 k-mesh, spin-polarised): from 7.5 min (2 steps) to 2.3 h (13 steps) on 16 vCPUs (AMD EPYC), summing to 3.1 h.", "r²SCAN relaxation (24 atoms, 4×4×4 k-mesh, spin-polarised, 25 steps): 4.9 h on 32 vCPUs (AMD EPYC).", "r²SCAN single point, with its SCF unconverged, 7 runs (spin-polarised, light settings): from 8.2 min (24 atoms, 4×4×4 k-mesh) to 41 min (48 atoms, 32 k-points) on 16 vCPUs, summing to 2.2 h.", "r²SCAN single point (24 atoms, 4×4×4 k-mesh, light settings): 33 s on 4 vCPUs (AMD EPYC).", "r²SCAN single point, 8 runs (24 atoms, 4×4×4 k-mesh, spin-polarised, light settings): 3.9 to 8.3 min each on 16 vCPUs (AMD EPYC), summing to 42 min.", "r²SCAN single point, stopped by an error, 2 runs (24 atoms, 4×4×4 k-mesh, spin-polarised, light settings): 9.6 to 36 min each on 16 vCPUs (AMD EPYC).", "r²SCAN relaxation, unfinished (48 atoms, 32 k-points, spin-polarised): 5.0 h on 32 vCPUs (AMD EPYC).", "Together these used 1232 vCPU-hours."]}}